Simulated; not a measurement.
{"formula": "MoCrNi2", "space_group": "I4/mmm", "property": "orbital make-up of the electronic states", "method": {"name": "r²SCAN, with Löwdin's projections of the states", "program": "our DFT code", "known_error": "In our tests on 61 crystals, our DFT code and VASP agreed within 0.05 eV on a centre and 1 point on a share nine times in ten, but another choice of orbitals often changes a share by 10 to 60% of itself, and typically moves a centre by 0.1 eV, or by 0.3 for an early metal's d and 0.7 for a metal's p."}, "notes": ["Our DFT code projects the states on free atoms' orbitals, made orthogonal by Löwdin's method, and our own script averages over energy, so counts and shares are approximate.", "A shell's centre is the mean energy of the middle 80% of its filled states, over all its element's atoms, and its marks are the means around their 10% and 90% points. Its count includes its share of the bonds, so a formally empty shell has one too.", "Energies are from the Fermi level, and states are counted down to −12 eV, or −17 for Mo 4d and Cr 3d. A shell may have gaps between its marks, so its centre is a mean and needn't be a level. Weight in a distant band can pull a mark far out, and the centre too.", "Densities of states are of both spins, and are converged to about 5%, except beside narrow peaks and in dips. Those at the Fermi level are averaged over about 0.1 eV, so beside a steep edge they take in its tail.", "The rest of the states lies in shells that aren't named, such as most elements' outer s, or in no orbital, as between the atoms. Most metals' empty p shells aren't projected on, so their neighbours' counts and shares take in part of that weight.", "The remaining notes are on the crystal's structure and ground state.", "r²SCAN puts the magnetic metals Cr, Fe and Co too low in energy beside many of their compounds, so one that has been made can seem unstable, most of all where that element is among its competing phases.", "r²SCAN can give a metal moments that are too large, or that the real one lacks, and can choose the wrong order."], "structure": {"cell": {"a": 3.612, "c": 7.484}, "sites": [["Mo", "2a", 0, 0, 0], ["Cr", "2b", 0, 0, 0.5], ["Ni", "4d", 0, 0.5, 0.25]], "relaxed_in": "r²SCAN", "starting_structure": "a calculated one from the Alexandria database"}, "values": {"filled_shells": {"Mo 4d": {"electrons_per_atom": 5.4, "centre_eV": -3.05, "lower_mark_eV": -5.0, "upper_mark_eV": -0.8}, "Cr 3d": {"electrons_per_atom": 5.1, "centre_eV": -2.19, "lower_mark_eV": -4.5, "upper_mark_eV": -0.5}, "Ni 3d": {"electrons_per_atom": 8.8, "centre_eV": -2.32, "lower_mark_eV": -4.0, "upper_mark_eV": -0.9}}, "states_at_the_fermi_level_per_eV_per_atom": 0.89, "mean_states_per_eV_per_atom_in_ranges_from_the_fermi_level": {"−1.5 to 0 eV": 1.27, "−0.3 to 0 eV": 0.93, "0 to 0.3 eV": 1.02, "0 to 1.5 eV": 0.79}, "shares_at_the_fermi_level_percent": {"Ni 3d": 42, "Cr 3d": 25, "Mo 4d": 24, "the rest": 9}, "states_at_the_fermi_level_per_eV_per_atom_of_its_element": {"Mo 4d": 0.85, "Cr 3d": 0.89, "Ni 3d": 0.74}}, "ground_state": {"method": "r²SCAN", "program": "our DFT code", "energy_above_hull_meV_per_atom": 114, "magnetic_order": "antiferromagnetic"}, "notes_on_the_results": {"notes": ["Within 1.5 eV of the Fermi level the density of states, per eV and atom and averaged over about 0.1 eV, is highest (2.16) at the lower end of that range. Within 1.5 eV of the Fermi level it is lowest (0.35) at +0.55 eV."]}, "run_times": {"this_property": ["Our DFT code, r²SCAN single point with density of states (8 atoms, 500 k-points, 2,916-point k-mesh for the density of states, spin-polarised): 23 s on 16 vCPUs (AMD EPYC)."]}}